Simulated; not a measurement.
{"formula": "MgNiGa6", "space_group": "R-3m", "property": "relaxed structure and formation energy", "method": {"name": "r²SCAN", "program": "dft", "known_error": "On alloys and other crystals with few anions or none in our tests, it missed measured formation enthalpies by 0.05 eV per atom and volumes by 1.5% on average. Its competing phases and elements may have used any of our builds. Put on one zero, their energies agreed within 0.13 meV per atom in nine of ten, but about one magnetic run in fifty ended in another state."}, "notes": ["A learned potential took the relaxation's first steps, and DFT finished it. No distortion of lower symmetry was looked for, except any that an order of spins or orbitals brings, so the crystal may be unstable against one.", "The hull is built from a list of measured and predicted phases of these elements, in the same method. Most of those were relaxed by a learned potential and then loosely by DFT, which in a few left the potential's cell as it was.", "In our tests the cohesive energies of 22 transition metals missed by 0.4 eV per atom on average, and a compound carries its elements' errors in proportion.", "The states at the Fermi level are averaged over about 0.1 eV.", "The formation energy is relative to hcp Mg, ferromagnetic fcc Ni and α-Ga.", "Our list of phases has no other structure of this formula, so none was compared."], "values": {"formation_energy_eV_per_atom": -0.073, "energy_above_hull_meV_per_atom": 128, "cohesive_energy_eV_per_atom": 3.0, "band_gap_eV": 0.0, "states_at_fermi_level_per_eV_per_atom": 0.3, "unenhanced_sommerfeld_coefficient_mJ_per_K2_per_mol_of_atoms": 0.71, "density_g_per_cm3": 5.87, "volume_Å3_per_atom": 17.74, "magnetic_order": "none", "dimensions_of_bonding": 3, "is_polar": false, "nearest_neighbours_Å": {"Ni–Ga": 2.32, "Mg–Ga": 2.82}, "neighbours": {"Mg": "12 Ga (6 at 2.82 and 6 at 3.15 Å)", "Ni": "6 Ga at 2.32 Å [octahedron, angles 79 to 101°]", "Ga": "1 Ni at 2.32 Å, 5 Ga (1 at 2.58, 2 at 2.82 and 2 at 2.96 Å) and 2 Mg at 2.82 and 3.15 Å"}, "shortest_distances_of_other_pairs_Å": {"Mg–Ni": 3.44}, "lowest_mixture_of_other_formulas": [{"formula": "Mg2Ga5", "space_group": "I4/mmm", "share_of_atoms": 0.438, "formation_energy_eV_per_atom": -0.137, "structure_is_from": "the Materials Project"}, {"formula": "Ni3Ga7", "space_group": "R-3m", "share_of_atoms": 0.417, "formation_energy_eV_per_atom": -0.337, "structure_is_from": "our own calculations"}, {"formula": "Ga", "share_of_atoms": 0.146}], "energy_above_that_mixture_meV_per_atom": 128}, "structure": {"cell": {"a": 8.452, "c": 6.883}, "sites": [["Mg", "3a", 0, 0, 0], ["Ni", "3b", 0, 0, 0.5], ["Ga", "18h", 0.1409, 0.8591, 0.6544]], "relaxed_in": "r²SCAN", "before_relaxation": {"source": "a calculated one from the Alexandria database", "space_group": "R-3m", "cell": {"a": 8.56, "c": 7.047}, "sites": [["Mg", "3a", 0, 0, 0], ["Ni", "3b", 0, 0, 0.5], ["Ga", "18h", 0.1406, 0.8594, 0.6544]]}}, "notes_on_the_results": {"notes": ["No lower state came from starting with parallel or opposed spins."]}, "run_times": {"relaxation_and_ground_state": ["The learned potential PET-OMat, first guess at the structure, which DFT may not use (8 atoms): 7 s on 4 vCPUs (Intel Xeon).", "r²SCAN single point, 8 runs (8 atoms): from 6 s (7×7×7 k-mesh, light settings) to 12 s (9×9×9 k-mesh) on 4 vCPUs (AMD EPYC), summing to 72 s.", "r²SCAN single point, 3 runs (16 atoms, spin-polarised, light settings): from 11 s (175 k-points) to 19 s (250 k-points) on 16 vCPUs, summing to 45 s.", "r²SCAN relaxation (8 atoms, 7×7×7 k-mesh, 6 steps): 8 s on 16 vCPUs (AMD EPYC).", "r²SCAN single point with band energies (8 atoms, 325 k-points, bands at 189 k-points): 8 s on 16 vCPUs (AMD EPYC).", "Together these used 22 vCPU-minutes."]}}